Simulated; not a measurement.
{"formula": "KTl3Cl4", "space_group": "Cmmm", "property": "band gap", "method": {"name": "HSE06, without phonons or spin–orbit coupling, but for the values that name the coupling", "program": "dft", "known_error": "In our tests on ten halides of Tl or Pb, HSE06 without spin–orbit coupling missed the measured gap by 0.3 eV on average, either way."}, "notes": ["The change that spin–orbit coupling makes to the gap is from HSE06 made self-consistent with it.", "In our tests on five halides of Tl or Pb, HSE06's gap with the coupling was 0.4 to 1.0 eV narrower than the measured one.", "Coordinates of k are in the reciprocal axes of the conventional cell."], "structure": {"cell": {"a": 8.995, "b": 12.664, "c": 4.46}, "sites": [["K", "2a", 0, 0, 0], ["Tl", "2b", 0.5, 0, 0], ["Tl", "4f", 0.25, 0.25, 0.5], ["Cl", "4h", 0.2428, 0, 0.5], ["Cl", "4i", 0, 0.2459, 0]], "relaxed_in": "r²SCAN+rVV10", "starting_structure": "a calculated one from the Alexandria database"}, "values": {"band_gap_eV": 3.2, "gap_type": "indirect, but nearly direct", "valence_top_at": "Γ", "conduction_bottom_at": "zone-boundary point k = (0, 1, 0.5)", "least_direct_gap_eV": 3.22, "least_direct_gap_at": "zone-boundary point k = (0, 1, 0.5)", "band_gap_with_spin_orbit_eV": 2.92, "least_direct_gap_with_spin_orbit_eV": 2.93}, "ground_state": {"method": "r²SCAN+rVV10", "program": "dft", "energy_above_hull_meV_per_atom": 29, "band_gap_eV": 2.7, "band_gap_with_spin_orbit_eV": 2.41, "magnetic_order": "none"}, "run_times": {"this_property": ["HSE06 single point with band energies (8 atoms, 45 k-points, bands at 1 k-point): 20 s on 16 vCPUs (Intel Xeon).", "HSE06 single point (8 atoms, 16 k-points): 10 s on 16 vCPUs (Intel Xeon).", "HSE06+SOC single point (8 atoms, 16 k-points): 59 s on 16 vCPUs (Intel Xeon).", "Together these used 24 vCPU-minutes."]}}